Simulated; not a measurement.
{"formula": "C12H10MnN2O6", "space_group": "C2/c", "property": "magnetic ordering temperature, exchange couplings and magnons", "method": {"name": "r²SCAN+rVV10 fit to collinear orders' energies, with a classical Monte Carlo", "program": "The DFT code and UppASD 6.0.2", "known_error": "On insulators in our tests, it came within a quarter of the measured ordering temperature for 8 of 17, and was mostly too high."}, "notes": ["These values belong to the calculated collinear order, which may well not be the real one, and another order would have others.", "The couplings are from the energies of collinear orders, with the relaxed crystal held. 15 runs were made, in cells of up to 124 atoms. The k-meshes have 9 to 18 points.", "The model leaves out anisotropy, which can hold a collinear order against a small gain.", "The Curie–Weiss temperature is much rougher than an ordering temperature, and can have the wrong sign where couplings compete.", "A coupling's neighbours are the number of such pairs that an atom of its first site has, on average.", "With the same couplings, quantum spins S would have mean-field and Curie–Weiss temperatures (S + 1)/S times as large as these classical ones.", "For Cr, Mn, Fe and Ni, r²SCAN's couplings are about 1.2 to 2.2 times too strong (judging by Alaei et al., arXiv:2504.15764). Classical spins order too low, which partly hides that in the temperature.", "The remaining notes are on the crystal's structure and ground state.", "Without a U, the gap in r²SCAN+rVV10 of a compound with moments on an open d shell can be several times too narrow.", "r²SCAN+rVV10 can choose the wrong magnetic order, or give one to a crystal that really has none."], "caution": "Some of these results are doubtful; see the notes after them.", "values": {"neel_temperature_K": null, "mean_field_temperature_K": null, "curie_weiss_temperature_K": -4.5, "model_keeps_the_order": false, "magnon_bandwidth_meV": null, "mean_spins_with_what_they_induce_μB": {"Mn": 5.0}, "chief_couplings": [{"pair": "Mn–Mn", "distance_Å": 6.93, "neighbours": 4, "spins": "half opposed", "J_meV": -0.05}, {"pair": "Mn–Mn", "distance_Å": 7.09, "neighbours": 2, "spins": "parallel", "J_meV": 0.01}, {"pair": "Mn–Mn", "distance_Å": 7.88, "neighbours": 2, "spins": "opposed", "J_meV": -0.02}, {"pair": "Mn–Mn", "distance_Å": 7.88, "neighbours": 2, "spins": "half opposed", "J_meV": -0.01}, {"pair": "Mn–Mn", "distance_Å": 7.97, "neighbours": 2, "spins": "opposed", "J_meV": -0.45}, {"pair": "Mn–Mn", "distance_Å": 9.11, "neighbours": 2, "spins": "half opposed", "J_meV": -0.01}]}, "structure": {"cell": {"a": 11.337, "b": 7.966, "c": 12.618, "beta": 98.48}, "sites": [["N", "8f", 0.0718, 0.0755, 0.3421], ["H", "8f", 0.1211, 0.3045, 0.0292], ["H", "8f", 0.1601, 0.2188, 0.4637], ["H", "8f", 0.1933, 0.4396, 0.2033], ["H", "8f", 0.2127, 0.028, 0.0865], ["H", "8f", 0.2553, 0.2737, 0.2619], ["Mn", "4e", 0, 0.2964, 0.25], ["C", "8f", 0.0282, 0.3751, 0.6451], ["C", "8f", 0.0292, 0.0756, 0.8066], ["C", "8f", 0.0406, 0.2146, 0.8757], ["C", "8f", 0.1098, 0.1975, 0.9759], ["C", "8f", 0.1327, 0.0919, 0.4403], ["C", "8f", 0.1585, 0.0433, 0.0088], ["O", "8f", 0.0293, 0.4887, 0.3686], ["O", "8f", 0.1392, 0.3621, 0.6712], ["O", "8f", 0.1843, 0.319, 0.2174]], "relaxed_in": "r²SCAN+rVV10", "starting_structure": "a measured one from the Crystallography Open Database"}, "ground_state": {"method": "r²SCAN+rVV10", "program": "dft", "energy_above_hull_meV_per_atom": 186, "magnetic_order": "antiferromagnetic"}, "notes_on_the_results": {"notes": ["They are fitted to E = −Σ J e·e over pairs of unit vectors, so a positive J favours parallel spins. There are 6 couplings, out to 9.1 Å, which take in those of longer bonds. The fit misses the energies by 0.00 meV per spin, where those energies span 1.1 meV per spin.", "All of one atom's couplings add up to: Mn +0.95 meV. In such a sum each counts as positive where it favours this order. In the model, parallel spins lie 1.1 meV per spin above this order, with the structure held.", "Cooled in UppASD, the model ends in a spiral or canted state, 0.01 meV per spin below this order. That gain is 2.6% of the cooled state's energy. In that state the Mn–Mn pairs at 6.93 Å that are parallel in this order have a mean cosine of 0.00, and the Mn–Mn pairs at 6.93 Å that are opposed in this order have a mean cosine of −0.09.", "In a classical Monte Carlo (UppASD) the cooled state orders at 1.2 K, against 3.7 K in mean field. Since that state isn't the collinear order that was calculated, neither of its temperatures is given as a value.", "The remaining notes are on the crystal's structure and ground state.", "Its volume ends 5% smaller than in the measured structure from which it began. The calculation leaves out thermal and zero-point expansion."]}, "run_times": {"this_property": ["r²SCAN+rVV10 single point, 15 runs (spin-polarised): from 13 s (62 atoms, 18 k-points) to 32 s (124 atoms, 12 k-points) on 16 vCPUs (AMD EPYC), summing to 5.9 min.", "UppASD, classical Heisenberg Monte Carlo temperature scan with the model's ground state (4 spins and 28 couplings per cell, supercells of some thousands of spins): 67 s on 16 vCPUs (Intel Xeon).", "Together these used 1.9 vCPU-hours."]}}